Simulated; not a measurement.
{"material": "amorphous Ge₁₁Sb₁₀Te₇₉", "nominal_atomic_percent": {"Ge": 11.0, "Sb": 10.0, "Te": 79.0}, "how_its_cells_were_made": "A learned potential (a NEP) cooled 6 melts of about 100 atoms (starting temperature 1200 K) at 0.7 K/ps, under 0.3 GPa, and another, PET-MAD, annealed them. VASP, in r²SCAN+rVV10 without spin, then relaxed each glass's atoms and volume at 0 K. The melts were cooled under a load, which was chosen to bring six trial glasses near their measured densities. So fast a quench leaves more disorder than a real glass has, and the composition may really crystallise or unmix.", "cell": "Number 4 of 6. One cell's values scatter about the glass's.", "atoms_in_the_cell": {"Ge": 11, "Sb": 10, "Te": 79}, "structure": {"method": "A learned potential's quench, last relaxed in r²SCAN+rVV10 by our DFT code.", "cubic_cell_side_angstrom": 15.357, "positions_angstrom": {"Ge": [[4.97, 8.28, 4.39], [14.28, 10.64, 15.15], [1.51, 1.42, 2.02], [4.99, 6.86, 0.77], [9.88, 11.13, 5.56], [4.16, 13.7, 9.33], [11.25, 4.95, 10.01], [0.1, 12.24, 12.65], [1.53, 7.99, 2.51], [0.01, 6.6, 14.4], [1.85, 10.38, 9.69]], "Sb": [[13.05, 1.7, 1.6], [10.34, 14.03, 1.33], [0.33, 3.07, 14.06], [14.86, 6.72, 10.33], [4.16, 12.43, 5.12], [10.5, 11.14, 13.88], [9.81, 7.18, 6.92], [11.48, 1.09, 9.24], [7.63, 2.62, 9.52], [1.75, 0.06, 5.47]], "Te": [[5.32, 9.16, 1.95], [12.85, 7.04, 13.45], [11.58, 7.97, 4.82], [15.15, 13.93, 10.72], [11.03, 3.46, 0.65], [11.45, 13.78, 14.12], [6.3, 12.26, 8.75], [5.28, 7.44, 13.58], [2.44, 11.23, 12.07], [4.01, 12.29, 14.75], [0.1, 12.95, 15.17], [13.67, 1.04, 14.19], [14.8, 9.55, 9.14], [0.96, 8.28, 6.72], [0.06, 14.95, 3.14], [5.99, 13.28, 13.1], [12.02, 7.1, 8.67], [3.44, 3.32, 11.02], [7.0, 9.49, 14.18], [9.55, 1.87, 4.3], [3.29, 4.66, 13.43], [5.76, 12.48, 2.81], [7.35, 1.18, 2.76], [4.51, 2.93, 0.1], [8.59, 11.93, 0.64], [9.13, 7.97, 15.35], [5.67, 10.21, 6.02], [13.54, 10.42, 12.6], [8.53, 13.19, 4.6], [1.39, 5.68, 8.49], [3.73, 8.69, 9.07], [1.57, 7.05, 12.18], [12.23, 11.95, 6.38], [15.08, 14.52, 7.38], [9.13, 14.48, 11.36], [3.61, 1.84, 3.48], [2.21, 12.42, 8.01], [6.95, 5.1, 10.79], [15.24, 3.52, 1.75], [9.92, 3.6, 8.08], [5.62, 10.14, 10.48], [9.57, 9.45, 3.6], [10.75, 14.81, 5.35], [12.73, 4.23, 13.48], [5.99, 14.53, 6.16], [1.55, 2.86, 5.58], [14.35, 5.93, 5.15], [4.0, 14.12, 1.46], [11.11, 11.52, 9.08], [2.33, 0.95, 14.88], [5.57, 3.59, 7.65], [6.57, 4.85, 1.4], [12.38, 13.83, 10.59], [11.0, 5.45, 2.67], [8.99, 9.83, 7.74], [4.48, 14.99, 11.6], [7.23, 2.39, 13.53], [14.4, 7.33, 2.71], [8.38, 5.45, 14.57], [0.17, 10.66, 5.15], [12.28, 10.22, 1.42], [9.38, 6.14, 11.59], [7.62, 0.39, 0.1], [2.14, 10.55, 3.28], [13.69, 3.67, 10.69], [12.44, 3.89, 4.46], [9.64, 2.04, 12.1], [0.95, 2.04, 11.25], [14.87, 3.68, 7.56], [6.36, 6.26, 7.55], [6.84, 6.5, 4.83], [12.37, 12.59, 2.77], [4.12, 0.49, 7.81], [9.14, 14.94, 8.55], [0.96, 9.0, 15.27], [9.05, 11.43, 11.42], [2.73, 6.89, 4.86], [13.07, 1.12, 6.8], [2.65, 5.86, 1.24]]}}, "density": {"method": "The volume that VASP's r²SCAN+rVV10 gave after the learned potential's quench.", "known_error": "It was about 4% under the measured density in 32 chalcogenide glasses and films.", "g_per_cm3": 5.55}, "thermal_conductivity": {"method": "Calculated by the harmonic theory of Allen and Feldman, in r²SCAN+rVV10 without spin, by our plane-wave PAW DFT code. That relaxed the cell's atoms again at its volume, to 0.003 eV/Å, and found its force constants by perturbation theory, at 300 eV and Γ. They were interpolated to 4×4×4 wavevectors, with the long-ranged forces of the Born charges. A mode's diffusivity sums its couplings to the others by the heat flux, and we gave that sum's delta function a Gaussian's standard deviation of 0.26 meV, which is four spacings of the lower half of the modes. The modes have Bose–Einstein statistics, and the structure is frozen at every temperature. Anharmonicity, the long free paths of sound waves, any electrons' heat and a film's interfaces are left out.", "known_error": "It usually reads low, and it failed its check on changes. For about 35 chalcogenide glasses and films at room temperature, it gave a median of about 0.75 of the measured value, and 0.6 to 1.15 for eight in ten. Most bulk selenides read about 0.7, as did Ge₂Sb₂Te₅, the best-measured film, while one laboratory's films and two Te-rich glasses mostly read high. It followed the changes among bulk Ge–Ga–Se glasses, but among like tellurides it did worse than assuming none. Other temperatures are unchecked, and many such glasses soften or crystallise below 600 K.", "at_300_k_w_per_m_k": 0.131, "along_x_y_and_z_at_300_k_w_per_m_k": [0.119, 0.126, 0.147], "by_temperature_w_per_m_k": {"100 K": 0.124, "150 K": 0.128, "200 K": 0.13, "250 K": 0.13, "300 K": 0.131, "400 K": 0.131, "500 K": 0.131, "600 K": 0.132}}, "dielectric_response": {"method": "Perturbation theory in r²SCAN+rVV10 by our DFT code, on one shifted k-point, with the ions' part from the harmonic modes at Γ. One soft mode can dominate that part in a cell.", "known_error": "These weren't checked against measurements, and defect levels in a quenched cell's gap can inflate them. In 99 chalcogenide cells the electronic constant was a median 6% above that of a method in VASP, and the static one 9%. In this cell, the program warned that the k-points may be too few for this response.", "electronic_dielectric_constant": 19.0, "static_dielectric_constant": 42.1, "mean_born_charges_e": {"Ge": 2.26, "Sb": 3.18, "Te": -0.72}}, "run_times": ["r²SCAN+rVV10 relaxation, perturbation theory with a field and Allen–Feldman sums in our DFT code (100 atoms): 3,575 s on 16 vCPUs (AMD EPYC)."]}